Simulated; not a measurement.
{"formula": "MgCdS2", "space_group": "C2/m", "property": "elastic stiffness", "method": {"name": "r²SCAN, from the stresses under strains of about 1% with the atoms relaxed, at 0 K", "program": "dft", "known_error": "In our tests of r²SCAN on semiconductors and insulators without moments, the bulk modulus was typically 6% from the measured one (167 crystals), and the shear modulus 4%, mostly too high (57)."}, "notes": ["The constants are the independent ones, in Voigt's notation, with x along a and y in the plane of a and b.", "The first three moduli are a polycrystal's, as Hill's means of Reuss's and Voigt's bounds, and they give the sound speeds and the Debye temperature. The hydrostatic bulk modulus is a single crystal's, in the limit of zero pressure. The minimum conductivity is Cahill's estimate of what vibrations alone would carry in the same solid fully disordered, at high temperature, and isn't the crystal's.", "An elastically stable crystal can still have unstable vibrations.", "The remaining notes are on the crystal's structure and ground state.", "The gap in r²SCAN is typically 20 to 30% too narrow, by our tests."], "caution": "The crystal's structure or ground state is in some doubt; see the notes after the results.", "values": {"bulk_modulus_GPa": 80.6, "shear_modulus_GPa": 45.4, "young_modulus_GPa": 115, "poisson_ratio": 0.26, "elastically_stable": true, "elastic_constants_GPa": {"C11": 142, "C12": 48.5, "C13": 51.2, "C22": 142, "C23": 50.5, "C33": 140, "C44": 45.1, "C55": 45.2, "C66": 45.4, "C15": -0.2, "C25": 0.4, "C35": -1.4, "C46": 1.0}, "density_g_per_cm3": 4.38, "hydrostatic_bulk_modulus_GPa": 80.6, "bulk_modulus_bounds_GPa": [80.6, 80.6], "shear_modulus_bounds_GPa": [45.4, 45.4], "universal_anisotropy_index": 0.0, "bulk_over_shear_modulus": 1.77, "young_moduli_along_x_y_z_GPa": [116, 117, 113], "linear_compressibilities_along_x_y_z_per_TPa": [4.14, 4.15, 4.12], "longitudinal_sound_speed_km_per_s": 5.68, "transverse_sound_speed_km_per_s": 3.22, "mean_sound_speed_km_per_s": 3.58, "debye_temperature_K": 399, "minimum_lattice_thermal_conductivity_W_per_m_K": 0.95}, "structure": {"cell": {"a": 12.523, "b": 3.773, "c": 6.55, "beta": 100.03}, "sites": [["Mg", "4i", 0.1222, 0, 0.3748], ["Cd", "4i", 0.3718, 0, 0.1247], ["S", "2a", 0, 0, 0], ["S", "2d", 0, 0.5, 0.5], ["S", "4i", 0.254, 0, 0.7371]], "relaxed_in": "r²SCAN", "starting_structure": "a calculated one from the Alexandria database"}, "ground_state": {"method": "r²SCAN", "program": "dft", "energy_above_hull_meV_per_atom": 61, "magnetic_order": "none"}, "notes_on_the_results": {"notes": ["The remaining notes are on the crystal's structure and ground state.", "Another structure of this formula, one built by analogy in space group P-4m2, lies 43 meV per atom below the crystal."]}, "run_times": {"this_property": ["r²SCAN relaxation in a fixed cell for the elastic constants, 8 runs (8 atoms, 128 k-points, 3 steps): 3 to 13 s each on 16 vCPUs, summing to 45 s."]}}